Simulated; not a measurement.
{"formula": "CsTmCoS3", "space_group": "Cmcm", "property": "magnetic ground state among collinear orders", "method": {"name": "r²SCAN+rVV10", "program": "our DFT code", "known_error": "On insulators without a U in our tests, it told rightly whether a magnet has a net moment or is an antiferromagnet in 124 of 135, missed measured ordered moments by 0.4 μB on average, and gave an order to 9 of 22 that really have none. Its competing phases and elements may have used one too. Put on one zero, their energies agreed within 0.13 meV per atom in nine of ten, but about one magnetic run in fifty ended in another state."}, "notes": ["The moments are spins alone, and a site's is that within a sphere whose radius is about 0.4 of its atom's shortest bond.", "A label such as S2 counts that element's sites, in the structure's order.", "Tm is calculated as trivalent, with its 4f electrons held in the core, so their moment and levels are left out. Its PAW file is pslibrary's, regenerated with an added f projector that was set by agreement with VASP.", "Tm's empty 4f level may really lie below the conduction band, and narrow the gap.", "Without a U, the gap in r²SCAN+rVV10 of a compound with moments on an open d shell can be several times too narrow."], "caution": "Some of these results are doubtful; see the notes after them.", "structure": {"cell": {"a": 3.904, "b": 15.266, "c": 10.306}, "sites": [["Cs", "4c", 0, 0.2615, 0.25], ["Tm", "4a", 0, 0, 0], ["Co", "4c", 0, 0.5359, 0.25], ["S", "4c", 0, 0.951, 0.25], ["S", "8f", 0, 0.3862, 0.562]], "relaxed_in": "r²SCAN+rVV10", "starting_structure": "a calculated one from the Materials Project"}, "values": {"magnetic_order_without_4f_moments": "antiferromagnetic", "kind_of_order_is_decided_in_this_method": true, "net_moment_without_4f_moments_μB_per_formula_unit": 0.0, "site_moments_without_4f_moments_μB": {"Co": [2.24, -2.24], "S2": [0.06, -0.06]}, "list_of_orders": [{"order": "the ground state's order (spins opposed in all of the Co–Co pairs at 3.92 Å, none at 5.28 Å and half at 7.88 Å)", "energy_meV_per_magnetic_atom": -50}, {"order": "spins opposed in all of the Co–Co pairs at 3.92 Å, half at 5.28 Å and half at 7.88 Å", "energy_meV_per_magnetic_atom": -43}, {"order": "spins opposed in all of the Co–Co pairs at 3.92 Å, all at 5.28 Å and half at 7.88 Å", "energy_meV_per_magnetic_atom": -36}, {"order": "spins opposed in none of the Co–Co pairs at 3.92 Å, all at 5.28 Å and none at 7.88 Å", "energy_meV_per_magnetic_atom": -21}, {"order": "parallel spins", "energy_meV_per_magnetic_atom": 0}]}, "ground_state": {"method": "r²SCAN+rVV10", "program": "our DFT code", "energy_above_hull_meV_per_atom": 0}, "notes_on_the_results": {"notes": ["By their coarse meshes of k-points, the list's energies can be several meV off.", "Spins are opposed in all of the Co–Co pairs at 3.90 Å and in none at 5.27 Å. The spins form alternating (110) layers, 3.8 Å apart.", "This is the lowest state found from ten collinear starts. The list's distances and energies, per Co, are from rougher runs with fewer k-points, on the structure relaxed from parallel spins. With the two compared states relaxed and with the full k-points, this state lies 53 meV per Co below parallel spins. The list leaves out further states, from −20 up."]}}